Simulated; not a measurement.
{"formula": "Al2Si2O7", "space_group": "C2/c", "property": "point defect", "of": {"defect": "B on Si's site"}, "method": {"name": "HSE06 supercell at one k-point, with the atoms held where r²SCAN left them after a search in PBEsol, and corrected for its size", "program": "VASP 6.6.1, with our DFT code for the band gap and the permittivities, and pydefect 0.10.1 for the correction", "known_error": "Only two deep acceptors' levels were checked, which were 0.06 and 0.13 eV deeper than measured."}, "notes": ["Charges from +1 to −1 were calculated, in a supercell of 88 atoms whose images lie 9.5 Å apart. There, at one mean-value k-point, away from Γ, VASP relaxed ten defect structures with PBEsol, and then, with r²SCAN, the best at each charge that the defect held. A relaxation stops, often at its first step in the second functional, once it is predicted to gain under 4 meV more in the first or 8 meV in the second, and that gain is counted. One that runs out of steps may have up to 50 meV left. The size correction (after Kumagai and Oba) uses a static permittivity of 5.7 to 7.1 by axis.", "Each charge's spin was chosen at a k-point that splits degenerate levels, and in PBEsol unless another came close there, so a higher one may be the true one. Only the nearest neighbours are listed, so longer bonds may be left out.", "The remaining notes are on the crystal's structure and ground state.", "The gap in r²SCAN is typically 20 to 30% too narrow, by our tests."], "caution": "Some of these results are doubtful; see the notes after them.", "structure": {"cell": {"a": 6.91, "b": 7.656, "c": 9.4, "beta": 111.5}, "sites": [["Al", "8f", 0.1753, 0.0743, 0.4782], ["Si", "8f", 0.2386, 0.2533, 0.7953], ["O", "4e", 0, 0.6817, 0.25], ["O", "8f", 0.1078, 0.0901, 0.1055], ["O", "8f", 0.2144, 0.4209, 0.106], ["O", "8f", 0.2192, 0.2685, 0.366]], "relaxed_in": "r²SCAN", "starting_structure": "a calculated one from the Materials Project"}, "values": {"host_band_gap_eV": 7.19, "stable_charges": [0, -1], "further_charges_may_be_stable": true, "transition_levels": [{"charges": "0/-1", "above_valence_band_eV": 1.72, "below_conduction_band_eV": 5.46}]}, "ground_state": {"method": "r²SCAN", "program": "our DFT code", "energy_above_hull_meV_per_atom": 8, "magnetic_order": "none"}, "notes_on_the_results": {"notes": ["VASP then ran HSE06 on three of the defect's structures and on the perfect cell, with the atoms held. Those are the states that were stable in r²SCAN or might become so, and the hybrid hasn't tested any other charge. The valence-band top is the perfect cell's highest level, moved by r²SCAN's step from its k-point to the true top, and the gap of 7.2 eV is HSE06's by our DFT code.", "A charge of +1 isn't counted, since its last carriers may belong to the host, and stay near the defect only in so small a cell. But it may be a real state of the defect.", "As the Fermi level rises through the gap, the defect's charge seems to go from +1 to 0, then −1. (+1/0) isn't settled, and came out 0.02 eV above the valence-band top and 7.16 eV below the conduction-band bottom. (0/−1) lies 1.72 eV above the valence-band top and 5.46 eV below the conduction-band bottom.", "Counting from the valence-band top, the study from r²SCAN's energies, in the same gap, has (0/−1) at 1.89 eV.", "At a charge of −1, it has 4 O at 1.42 to 1.57 Å, where Si had 4 O at 1.59 to 1.65 Å. At a charge of 0, with one unpaired electron and 71% of the atoms' spin on one O, it has 4 O at 1.45 to 1.52 Å, where Si had 4 O at 1.59 to 1.65 Å. At a charge of +1, with two unpaired electrons and 35% of the atoms' spin on one O, it has 4 O at 1.46 to 1.51 Å, where Si had 4 O at 1.59 to 1.65 Å.", "At a charge of 0, HSE06 leaves a force of 1.4 eV/Å, net of any in the perfect cell, on an atom, so that state might gain up to some tenths of an eV by relaxing.", "HSE06 often makes so wide a gap too narrow, by a few tenths of an eV or, in the widest, by over 2 eV, so levels may lie further from one edge or both than is given, and one just inside the true gap may be missed."]}, "run_times": {"this_property": ["Our DFT code, r²SCAN single point (22 atoms, 45 k-points): 8 s on 4 vCPUs (AMD EPYC).", "Our DFT code, HSE06 single point (22 atoms, 30 k-points): 32 s on 16 vCPUs (AMD EPYC).", "Our DFT code, r²SCAN single point with band energies (22 atoms, 108 k-points, bands at 4 k-points): 6 s on 16 vCPUs (AMD EPYC).", "Our DFT code, r²SCAN DFPT Γ-point phonons, permittivity and Born charges with their ground state (22 atoms, 45 k-points, further k-points of its own for the field's response): 4 s on one H100 GPU.", "pydefect, finite-size charge corrections, 12 runs: 2 to 3 s each on 4 vCPUs, summing to 27 s.", "Its runs, timed or not, include those on the perfect crystal, and the semilocal search for the defect's structures."]}}